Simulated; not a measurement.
{"formula": "Ba2GdFeO6", "space_group": "Fm-3m", "property": "orbital make-up of the electronic states", "method": {"name": "r²SCAN+U (U = 2.5 eV on Fe), with Löwdin's projections of the states", "program": "our DFT code", "known_error": "In our tests on eleven compounds of Cr to Ni, VASP's U, which acts on other orbitals than our DFT code's, gave the d states 1 to 9 points more of the valence edge, in one made the lowest empty state another band's, and moved the d states' centre up by up to 0.4 eV and the anion's p down by up to 0.6 in the five where those were compared, while another choice of orbitals often changes a share by 10 to 60% of itself."}, "notes": ["Our DFT code projects the states on free atoms' orbitals, made orthogonal by Löwdin's method, and our own script averages over energy, so counts and shares are approximate.", "A shell's centre is the mean energy of the middle 80% of its filled states, over all its element's atoms, and its marks are the means around their 10% and 90% points. Its count includes its share of the bonds, so a formally empty shell has one too.", "What a shell has below the lowest energy that is counted, as in the 2s bands of N, O and F, is left out, so its count can be short.", "r²SCAN puts Gd's filled 4f states about 3 eV too high, and its empty ones too low.", "Energies are from the valence-band top, and states are counted down to −12 eV, or −17 for Ba 5p. A shell may have gaps between its marks, so its centre is a mean and needn't be a level. Weight in a distant band can pull a mark far out, and the centre too.", "The U lowers the filled states of the shell that it acts on and raises the empty ones, so these figures depend on its size.", "The shares of the highest filled and the lowest empty state are means over any states that are degenerate with them. Those within 0.3 eV can differ, since a flatter band nearby can outweigh that state.", "The rest of the states lies in shells that aren't named, such as most elements' outer s, or in no orbital, as between the atoms. Most metals' empty p shells aren't projected on, so their neighbours' counts and shares take in part of that weight.", "The empty d shell of Ba is projected on for the shares, and not for the counts.", "The d shells of Ba and Gd are wide enough to take in part of the neighbours' states, so their weight in the filled states can be too high.", "These states are calculated without spin–orbit coupling, which would split Ba 5p and Gd 4f.", "The remaining notes are on the crystal's structure and ground state.", "In our tests on oxides, the gap in r²SCAN with a U missed measured ones by 0.5 eV on average, and was about as often too wide as too narrow.", "r²SCAN+U can choose the wrong magnetic order, or give one to a crystal that really has none."], "structure": {"cell": {"a": 8.251}, "sites": [["Ba", "8c", 0.25, 0.25, 0.25], ["Gd", "4a", 0, 0, 0], ["Fe", "4b", 0.5, 0.5, 0.5], ["O", "24e", 0.272, 0, 0]], "relaxed_in": "r²SCAN+U (U = 2.5 eV on Fe)", "starting_structure": "a calculated one from the Alexandria database"}, "values": {"filled_shells": {"Ba 5p": {"electrons_per_atom": 5.9, "centre_eV": -10.57, "lower_mark_eV": -10.8, "upper_mark_eV": -9.6}, "Gd 5d": {"electrons_per_atom": 1.4, "centre_eV": -2.63, "lower_mark_eV": -7.3, "upper_mark_eV": -1.0}, "Gd 4f": {"electrons_per_atom": 7.1, "centre_eV": -2.27, "lower_mark_eV": -2.8, "upper_mark_eV": -1.5}, "Fe 3d": {"electrons_per_atom": 5.6, "centre_eV": -5.41, "lower_mark_eV": -6.4, "upper_mark_eV": -2.4}, "O 2p": {"electrons_per_atom": 5.0, "centre_eV": -1.85, "lower_mark_eV": -4.2, "upper_mark_eV": -0.4}}, "shares_within_0.3_eV_of_the_valence_band_top_percent": {"O 2p": 95, "Ba 5d": 2, "Gd 4f": 1, "the rest": 2}, "shares_within_0.3_eV_of_the_conduction_band_bottom_percent": {"O 2p": 51, "Fe 3d": 32, "Gd 5d": 7, "Ba 5d": 1, "Gd 4f": 1, "the rest": 9}, "shares_of_the_highest_filled_state_percent": {"O 2p": 98, "Ba 5d": 1, "the rest": 1}, "shares_of_the_lowest_empty_state_percent": {"O 2p": 45, "Fe 3d": 34, "Gd 5d": 13, "the rest": 8}}, "ground_state": {"method": "r²SCAN+U", "program": "our DFT code", "energy_above_hull_meV_per_atom": 14, "magnetic_order": "antiferromagnetic"}, "notes_on_the_results": {"notes": ["The highest energy at which Ba 5p holds most of the states is −10.30 eV, and the next band begins 3.80 eV above that."]}, "run_times": {"this_property": ["Our DFT code, r²SCAN+U single point with density of states, 2 runs (20 atoms, 100 k-points, 700-point k-mesh for the density of states, spin-polarised): 69 to 82 s each on 16 vCPUs (Intel Xeon).", "Of these, the runs added for the analysis of the shells (methods run: r²SCAN+U) used 22 vCPU-minutes.", "Of these, the runs added for the analysis of the band edges (methods run: r²SCAN+U) used 18 vCPU-minutes.", "A calculation may also rest on runs that weren't added for it."]}}